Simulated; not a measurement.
{"formula": "Ba2GeO4", "space_group": "P2_1/c", "property": "effective masses", "method": {"name": "r²SCAN without spin–orbit coupling or phonons, as the bare bands' conductivity masses, averaged over each edge's carriers at 300 K", "program": "The DFT code and BoltzTraP2 26.3.1", "known_error": "We have no test on bands as narrow as its holes', whose masses depend strongly on the functional, and whose real carriers often hop as small polarons, while in our tests the electrons' masses of 12 semiconductors were 8% off HSE06's."}, "notes": ["A carrier's mass is the harmonic mean over directions.", "The distance to the next band is the least at one k-point, among the states within 0.1 eV of the edge.", "A density-of-states mass gives the effective density of states at 300 K, and can lie under the conductivity mass where a band isn't parabolic.", "Coordinates of k are in the reciprocal axes of the conventional cell.", "The remaining notes are on the crystal's structure and ground state.", "The gap in r²SCAN is typically 20 to 30% too narrow, by our tests."], "values": {"electron_mass_mₑ": 0.46, "electron_masses_by_direction_mₑ": {"at 8° from [10−1]": 0.41, "at 4° from [101]": 0.48, "along b": 0.49}, "electron_density_of_states_mass_mₑ": 0.45, "effective_density_of_conduction_states_at_300_K_per_cm3": 7.6e+18, "conduction_bottom_at": "Γ", "distance_to_the_next_conduction_band_eV": 0.98, "hole_mass_mₑ": 15, "hole_masses_by_direction_mₑ": {"at 5° from a": 8.7, "along b": 24, "at 5° from the normal to the ab plane": 24}, "hole_density_of_states_mass_mₑ": 9.3, "effective_density_of_valence_states_at_300_K_per_cm3": 7.1e+20, "valence_top_at": "zone-boundary point k = (0.5, 0, 0)", "distance_to_the_next_valence_band_eV": 0.0}, "structure": {"cell": {"a": 9.049, "b": 11.055, "c": 11.087, "beta": 95.42}, "sites": [["Ba", "4e", 0.0786, 0.0722, 0.2946], ["Ba", "4e", 0.1908, 0.0818, 0.9307], ["Ba", "4e", 0.3387, 0.0835, 0.5885], ["Ba", "4e", 0.366, 0.7077, 0.5697], ["Ge", "4e", 0.0267, 0.702, 0.9253], ["Ge", "4e", 0.4449, 0.0748, 0.2004], ["O", "4e", 0.0591, 0.1434, 0.7124], ["O", "4e", 0.0881, 0.647, 0.4125], ["O", "4e", 0.1185, 0.2043, 0.4788], ["O", "4e", 0.17, 0.6077, 0.9906], ["O", "4e", 0.2721, 0.0064, 0.1527], ["O", "4e", 0.4231, 0.0392, 0.8216], ["O", "4e", 0.4541, 0.1081, 0.3574], ["O", "4e", 0.4673, 0.2013, 0.1081]], "relaxed_in": "r²SCAN", "starting_structure": "a calculated one from the Materials Project"}, "ground_state": {"method": "r²SCAN", "program": "dft", "energy_above_hull_meV_per_atom": 56, "magnetic_order": "none"}, "notes_on_the_results": {"notes": ["The remaining notes are on the crystal's structure and ground state.", "The crystal lies 56 meV per atom above another structure of this formula, one from the Materials Project in space group P2_1/c too but with its atoms arranged differently."]}, "run_times": {"this_property": ["r²SCAN single point with band energies, 5 runs (56 atoms, 12 k-points): from 28 s (bands at 20 k-points) to 8.0 min (bands at 320 k-points) on 16 vCPUs (AMD EPYC), summing to 14 min.", "BoltzTraP2, band interpolation and Boltzmann transport (56 atoms, 27 bands, 296 irreducible k-points): 8 s on 4 vCPUs (AMD EPYC).", "Together these used 3.8 vCPU-hours."]}}